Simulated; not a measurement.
{"formula": "Mg2CdS3", "space_group": "Fdd2", "property": "band gap's change with temperature", "method": {"name": "the non-adiabatic theory of Allen, Heine and Cardona, with r²SCAN's electrons and harmonic phonons from displaced atoms in a supercell, and a learned potential's thermal expansion", "program": "VASP 6.6.1, with our DFT code for the Born charges, the electronic permittivity and the expansion's effect on the gap; UPET 0.3.1 for the learned potentials; phonopy 4.13.0 to test the phonons; and our own scripts for the force constants, the longest polar waves, Fröhlich's estimate and the expansion", "known_error": "In our tests on tetrahedral group IV, III–V and II–VI semiconductors, 12 slopes near 300 K were typically 12% off measurement, mostly too gentle, and 15 zero-point shifts 40% off (most against the values in Miglio et al., arXiv:2011.12765), mostly too large in size, but other crystals may err far more: in LiH the method missed nearly all of the gap's measured fall from 0 to 300 K."}, "notes": ["Each shift, and each change of the cell, is from the static crystal, whose atoms are at rest. A band edge's shift is positive upward in energy. The edges' wave vectors are the ground state's, and a real or warm crystal may order its valleys otherwise. Excitons, spin–orbit coupling and the phonons' anharmonicity are left out.", "The thermal expansion is by the quasi-harmonic approximation to first order, in the learned potential PET-OMAD, on a structure that the potential relaxed and DFT didn't. Its strains are put on the cell that is given, and DFT gives their effect on the gap.", "Such potentials' expansions are typically 10 to 20% off measurement, and sometimes far more, and they often err on which axis expands more.", "The phonons were calculated in one supercell, of 72 atoms and with one wave vector for its electrons, and interpolated to a mesh of 10×10×10, with a correction for longer polar waves.", "A broadening of the levels by 20 meV leaves the polar phonons' part of the slope unsure by about 20%, and usually too steep.", "The interpolation has the atoms' dipoles but not their quadrupoles, which overstates the piezoelectric coupling to sound, and can steepen the gap's fall by a few hundredths of a meV/K.", "Fröhlich's binding, αħω, is what the field of the polar phonons alone would give a carrier at its band edge, and is only for comparison. Its mass is the square of the mean of √m over directions and over the edge's bands, a polar phonon's energy from the edge.", "The gap at 300 K is the ground state's gap plus the shift, so it has that gap's error.", "The remaining notes are on the crystal's structure and ground state.", "The gap in r²SCAN is typically 20 to 30% too narrow, by our tests."], "structure": {"cell": {"a": 8.102, "b": 24.308, "c": 11.464}, "sites": [["Mg", "8a", 0, 0, 0], ["Mg", "8a", 0, 0, 0.4994], ["Mg", "16b", 0.0008, 0.166, 0.4989], ["Cd", "16b", 0.0007, 0.3319, 0.4992], ["S", "16b", 0.0003, 0.2464, 0.3703], ["S", "16b", 0.0077, 0.0814, 0.8751], ["S", "16b", 0.0073, 0.4171, 0.8775]], "relaxed_in": "r²SCAN", "starting_structure": "a calculated one from the Alexandria database"}, "values": {"slope_at_300_K_meV_per_K": -0.84, "zero_point_shift_meV": -207, "shift_at_300_K_meV": -380, "change_from_0_to_300_K_meV": -173, "band_gap_at_300_K_in_r²SCAN_eV": 2.7, "by_vibrations_at_a_fixed_lattice": {"slope_at_300_K_meV_per_K": -0.78, "zero_point_shift_meV": -183, "shift_at_300_K_meV": -351}, "by_thermal_expansion": {"slope_at_300_K_meV_per_K": -0.06, "zero_point_shift_meV": -23, "shift_at_300_K_meV": -29}, "valence_edge_at_a_fixed_lattice": {"at": "Γ", "slope_at_300_K_meV_per_K": 0.44, "zero_point_shift_meV": 113, "shift_at_300_K_meV": 206}, "conduction_edge_at_a_fixed_lattice": {"at": "Γ", "slope_at_300_K_meV_per_K": -0.34, "zero_point_shift_meV": -71, "shift_at_300_K_meV": -145}, "frohlich_coupling": {"hole": 2.1, "electron": 0.86}, "frohlich_binding_meV": {"hole": 95, "electron": 38}, "frohlich_mass_m_e": {"hole": 1.6, "electron": 0.26}, "mean_electronic_permittivity": 4.2, "mean_static_permittivity": 7.1, "mean_polar_phonon_meV": 44, "mean_phonon_meV": 28, "rms_displacement_along_one_axis_pm": {"Mg": {"0 K": 6.0, "300 K": 11.4}, "S": {"0 K": 5.4, "300 K": 10.8}, "Cd": {"0 K": 4.6, "300 K": 12.4}}, "volume_change_in_a_learned_potential_percent": {"0 K": 0.58, "300 K": 0.67}, "axes_change_at_300_K_in_a_learned_potential_percent": {"a": 0.32, "b": 0.28, "c": 0.08}}, "ground_state": {"method": "r²SCAN", "program": "our DFT code", "energy_above_hull_meV_per_atom": 21, "band_gap_eV": 3.08, "magnetic_order": "none"}, "notes_on_the_results": {"notes": ["A second learned potential, PET-MAD, gives its own expansion, likewise of a structure that it relaxed, which moves the gap by −21 meV at 0 K and −27 meV at 300 K, with a slope of −0.055 meV/K.", "Halving that mesh moves the shifts at 0 and 300 K by 22 and 11 meV, and the slope by 0.05 meV/K.", "In VASP's runs for the vibrations, the gap between the wave vectors of the ground state's edges is 3.07 eV before any shift."]}, "run_times": {"this_property": ["Our DFT code, r²SCAN single point (24 atoms, 25 k-points): 12 s on 4 vCPUs (AMD EPYC).", "Our DFT code, r²SCAN single point, 7 runs (24 atoms, 96 k-points): 17 to 20 s each on 16 vCPUs (AMD EPYC), summing to 2.2 min.", "Our DFT code, r²SCAN DFPT permittivity and Born charges with their ground state (24 atoms, 25 k-points, further k-points of its own for the field's response): 74 s on 16 vCPUs (AMD EPYC).", "The learned potential PET-OMAD, relaxation, and quasi-harmonic phonons in supercells (24-atom unit cell): 6.9 min on 4 vCPUs (AMD EPYC).", "Our DFT code, r²SCAN single point with band energies, 7 runs (24 atoms, 25 k-points, bands at 17 k-points): 11 to 15 s each on 16 vCPUs (AMD EPYC), summing to 88 s.", "The learned potential PET-MAD, relaxation, and quasi-harmonic phonons in supercells (24-atom unit cell): 10 min on 4 vCPUs (AMD EPYC)."]}}